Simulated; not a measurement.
{"formula": "Ag0.5Cu1.5ZnSiS4", "space_group": "Pc", "property": "random alloy", "of": {"alloy": "(Ag1-xCux)2ZnSiS4", "x": 0.75}, "method": {"name": "r²SCAN on a special quasirandom cell of 128 atoms, at 0 K and without the entropy of mixing; the gap is HSE06's without spin–orbit coupling, self-consistent on one k-point, plus what a dense mesh adds in the end members, and with degenerate band edges averaged", "program": "The DFT code, and icet 4.0 for the arrangement", "known_error": "In our tests on 80 compounds of Cu or Ag, HSE06 missed the measured gap by 0.35 eV on average, and was usually too narrow; in 15 alloys, mostly of tetrahedral semiconductors, its bowing was 0.2 eV off on average."}, "notes": ["A point with no name holds a band edge of an end member, and in the alloy may lie on a valley's slope.", "The distances are means over each shared site's 4 nearest atoms.", "Ag is spread evenly over 2 kinds of site, though real atoms may prefer one.", "The formation energy is relative to fcc Cu, fcc Ag, hcp Zn, diamond Si and orthorhombic S₈.", "Coordinates of k are in the reciprocal axes of the conventional cell."], "caution": "Some of these results are doubtful; see the notes after them.", "values": {"band_gap_eV": 2.98, "band_gap_with_spin_orbit_eV": 2.97, "gap_type": null, "valence_top_at": "Γ", "conduction_bottom_at": "Γ", "gaps_to_the_conduction_edge_at_other_points_eV": {"near k = (0.42, 0.02, −0.44)": 3.37}, "bowing_at_this_x_eV": 0.42, "end_members_gaps_in_this_structure_eV": {"Ag2ZnSiS4": 2.96, "Cu2ZnSiS4": 3.06}, "mixing_energy_meV_per_atom": 9.2, "interaction_parameter_eV_per_shared_site": 0.196, "formation_energy_eV_per_atom": -0.654, "density_g_per_cm3": 4.13, "volume_Å3_per_atom": 18.62, "volume_above_vegards_law_percent": -0.1, "mean_nearest_neighbour_distances_Å": {"Ag–S": 2.51, "Cu–S": 2.32}}, "structure": {"cell": {"a": 6.185, "b": 6.428, "c": 9.705, "beta": 129.46}, "sites": [[{"Ag": 0.25, "Cu": 0.75}, "2a", 0, 0.1538, 0], [{"Ag": 0.25, "Cu": 0.75}, "2a", 0.2439, 0.3283, 0.7515], ["Zn", "2a", 0.7457, 0.3227, 0.2461], ["Si", "2a", 0.502, 0.1757, 0.4987], ["S", "2a", 0.1559, 0.1807, 0.4991], ["S", "2a", 0.3842, 0.3261, 0.2628], ["S", "2a", 0.6194, 0.1377, -0.0014], ["S", "2a", 0.8507, 0.3305, 0.7347]], "relaxed_in": "r²SCAN", "starting_structure": "one between the relaxed Ag2ZnSiS4 and Cu2ZnSiS4, both begun in the structure of Ag2ZnSiS4, which is a calculated one from the Materials Project"}, "ground_state": {"method": "r²SCAN", "program": "dft", "energy_above_hull_meV_per_atom": 9}, "notes_on_the_results": {"notes": ["The direct and indirect gaps are too close to tell which is the smaller.", "The bowing is of the gap at Γ, which is 3.07 eV in Ag2ZnSiS4 and 3.06 in Cu2ZnSiS4.", "The structure is the supercell's average, in Ag2ZnSiS4's symmetry, and the atoms lie up to 0.24 Å from its sites. A learned potential took the relaxation's first steps, and DFT finished it."]}, "run_times": {"this_property": ["r²SCAN single point (16 atoms, 36 k-points, spin-polarised): 26 s on 4 vCPUs (AMD EPYC).", "r²SCAN single point (16 atoms, 120 k-points): 10 s on 16 vCPUs (AMD EPYC).", "r²SCAN relaxation (16 atoms, 36 k-points, 4 steps): 7 s on 16 vCPUs (AMD EPYC).", "r²SCAN single point with band energies (16 atoms, 36 k-points, bands at 74 k-points): 14 s on 16 vCPUs (AMD EPYC).", "r²SCAN single point with band energies (16 atoms, 36 k-points, bands at 10 k-points): 20 s on 4 vCPUs (AMD EPYC).", "The learned potential PET-MAD, first guess at the structure, which DFT may not use (16 atoms): 14 s on 4 vCPUs (AMD EPYC).", "r²SCAN single point, 4 runs (16 atoms): from 23 s (36 k-points, spin-polarised) to 35 s (64 k-points) on 4 vCPUs (AMD EPYC), summing to 2.0 min.", "r²SCAN single point (16 atoms, 150 k-points): 13 s on 16 vCPUs (AMD EPYC).", "r²SCAN relaxation, 2 runs (4 steps): 9 s (16 atoms, 36 k-points) and 2.2 min (128 atoms, 2×2×2 k-mesh) on 16 vCPUs (AMD EPYC).", "r²SCAN relaxation (16 atoms, 24 k-points, 5 steps): 21 s on 4 vCPUs (AMD EPYC).", "r²SCAN single point with band energies, 2 runs: 17 s (16 atoms, 36 k-points, bands at 96 k-points) and 50 s (128 atoms, 1 k-point, bands at 4 k-points) on 16 vCPUs (AMD EPYC).", "r²SCAN single point with band energies, 3 runs (16 atoms): from 12 s (8 k-points, bands at 3 k-points) to 16 s (36 k-points, bands at 5 k-points) on 4 vCPUs (AMD EPYC), summing to 42 s.", "The learned potential PET-MAD, relaxations of the shaken end members, with the choice of their supercell (128 atoms): 56 s on 4 vCPUs (AMD EPYC).", "HSE06 single point with band energies, 4 runs (16 atoms, bands at 3 k-points): from 30 s (36 k-points) to 34 s (8 k-points) on 16 vCPUs (AMD EPYC), summing to 2.1 min.", "icet and the learned potential PET-MAD, search for a special quasirandom structure, and its relaxation to start DFT from (128 atoms): 1.7 min on 4 vCPUs (AMD EPYC).", "r²SCAN+SOC single point with band energies, 2 runs (16 atoms, 8 k-points, bands at 3 k-points): 35 to 40 s each on 4 vCPUs (AMD EPYC).", "HSE06 single point with unfolded bands (128 atoms, 1 k-point, bands at 3 k-points): 44 min on 32 vCPUs (AMD EPYC).", "Together these used 26 vCPU-hours.", "Its runs, timed or not, include those on its pure end members."]}}